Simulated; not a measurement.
{"formula": "NbVO5", "space_group": "P4/nmm", "property": "quasiparticle band gap", "method": {"name": "G₀W₀ from r²SCAN with the DFT code's correction for the incomplete basis, without phonons or spin–orbit coupling, but for the values that name the coupling", "program": "The DFT code, with the basis correction from", "known_error": "In our tests on 28 compounds of Ti, V or Cr, G₀W₀ from r²SCAN with the basis correction and the self-energy's diagonal alone missed 9 measured band gaps by 0.3 eV on average (by 6% in the median) and by 0.9 at worst, and was too wide in 7 and too narrow in 2. It lay from 0.27 eV below to 2.61 eV above the 19 measured optical gaps, which excitons can lower, and differed from them by 32% in the median. Spin–orbit coupling was included in 24 of those tests."}, "notes": ["For the gap with spin–orbit coupling, each band edge is moved as the coupling moves it in r²SCAN.", "Excitons absorb light below this gap: by some tens of meV in a covalent semiconductor, by up to several tenths of an eV in an oxide, and by 1 to 4 eV where molecular ions or separate groups, such as NO₂⁻ or VO₄³⁻, hold them.", "Coordinates of k are in the reciprocal axes of the conventional cell."], "caution": "Some of these results are doubtful; see the notes after them.", "structure": {"origin_choice": 2, "cell": {"a": 6.763, "c": 4.1}, "sites": [["Nb", "2c", 0.25, 0.25, 0.3038], ["V", "2a", 0.75, 0.25, 0], ["O", "2c", 0.25, 0.25, 0.7348], ["O", "8i", 0.25, 0.5416, 0.2336]], "relaxed_in": "r²SCAN", "starting_structure": "a calculated one from the Materials Project"}, "values": {"band_gap_eV": 3.19, "gap_type": "direct, or nearly so", "valence_top_at": "Γ", "conduction_bottom_at": "Γ", "least_direct_gap_eV": 3.19, "numerical_error_eV": 0.25, "quasiparticle_weight_at_valence_top": 0.73, "quasiparticle_weight_at_conduction_bottom": 0.75, "gap_between_the_same_states_in_r²SCAN_eV": 2.1, "gap_between_the_same_states_with_bare_exchange_eV": 13.4, "band_gap_with_spin_orbit_eV": 3.19, "least_direct_gap_with_spin_orbit_eV": 3.19}, "ground_state": {"method": "r²SCAN", "program": "dft", "energy_above_hull_meV_per_atom": 8, "band_gap_eV": 2.1, "magnetic_order": "none"}, "notes_on_the_results": {"notes": ["Other k-points, in another valley or along a flat band, lie so near an edge in energy that whether the gap is direct is too close to tell. Taken at face value, the conduction band is 0.04 eV higher at a point near k = (0, 0, 0.25) than at Γ.", "On 32 k-points, with the screening and the empty bands cut off at 100 eV, G₀W₀'s gap is an unconverged 3.28 eV between the final edge states. Extrapolating the mesh, from 16 and 32 points, changes that by +0.01 eV. The DFT code's own correction for the incomplete basis, taken from two further runs on that finer mesh, one without it and one with it and with the program's own choice of bands and screening cutoff, changes it by −0.10 eV. The numerical error is about ±0.25 eV, mostly from the basis. The basis's share of that error isn't measured for this crystal, but is taken as 40% of the correction, and at least 0.25 eV.", "The compact d levels of V converge very slowly with the basis in GW, so where they form a band edge, the gap rests on the DFT code's correction for that basis, and may be off by a few tenths of an eV. Its accuracy isn't established for V, where the error may be larger.", "Spin–orbit coupling changes r²SCAN's gap by under 0.02 eV.", "As is usual, this G₀W₀ takes only the self-energy's diagonal, and linearises the quasiparticle equation. The weights Z are from the runs without the basis correction.", "The DFT code gives the quasiparticle levels and their correction for the basis, and our own scripts extrapolate them in k-points and interpolate them onto a denser mesh of k-points.", "The remaining notes are on the crystal's structure and ground state.", "The crystal lies 8 meV per atom above another structure of this formula, one from the Materials Project in space group P2_1/c."]}, "run_times": {"this_property": ["G₀W₀@r²SCAN quasiparticle energies with their ground state, 2 runs (14 atoms, 482 bands, 100 eV screening cutoff): 36 s (16 k-points) and 73 s (32 k-points) on 4 vCPUs (AMD EPYC).", "r²SCAN single point with band energies (14 atoms, 48 k-points, bands at 6 k-points): 6 s on 4 vCPUs (AMD EPYC).", "G₀W₀@r²SCAN quasiparticle energies without the basis correction, with their ground state (14 atoms, 32 k-points, 482 bands, 100 eV screening cutoff): 78 s on 4 vCPUs (Intel Xeon).", "G₀W₀@r²SCAN quasiparticle energies with the basis correction, with their ground state (14 atoms, 32 k-points, 344 bands, 101 eV screening cutoff): 76 s on 4 vCPUs (Intel Xeon).", "r²SCAN+SOC single point with band energies (14 atoms, 48 k-points, with a search for the band edges over many further k-points): 8 s on 16 vCPUs (AMD EPYC).", "Together these used 20 vCPU-minutes."]}}